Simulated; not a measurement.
{"formula": "Co2(PO4)(OH)", "space_group": "Pnnm", "property": "dielectric response", "method": {"name": "r²SCAN+U (U = 2.3 eV on Co) finite displacements for the vibrations and the Born charges, by forces and Berry phases, and HSE06 perturbation theory for the electronic permittivity, at 0 K, in its magnetic order", "program": "dft", "known_error": "In our tests of this method on magnetic insulators in which HSE06 gave a value, most of them with a U, the electronic permittivity was typically 5% from the measured one (12 crystals, whose mean errors reached 10%), and the static one typically 7% (15, many measured at room temperature, whose mean errors reached 21%), but no tested crystal was molecular or hydrogen-bonded."}, "notes": ["Perturbation theory here doesn't take r²SCAN with spin, so the electronic permittivity is HSE06's, on the same structure.", "Harmonic stretches of bonds to H lie several per cent above the real ones.", "Any group that turns in the real crystal, and would add to the static permittivity, is held here in one orientation.", "The indices and the reflectance, at normal incidence, hold well below the gap and above the vibrations, and the polarisability is by Clausius and Mossotti's relation. A single permittivity is a mean over directions, and the single index and the reflectance follow from the mean electronic permittivity. The principal indices are listed lowest first, and the birefringence is their spread.", "Tensors have x along a and y in the plane of a and b, and a Born tensor is that of the atom at its site's listed position, with a row for each direction of the field. An element's sites are numbered in the structure's order.", "The listed frequencies are harmonic, at Γ and transverse, with each degenerate set given once. Stability away from Γ wasn't calculated.", "The remaining notes are on the crystal's structure and ground state.", "In our tests on oxides, the gap in r²SCAN with a U missed measured ones by 0.5 eV on average, and was about as often too wide as too narrow.", "r²SCAN+U can choose the wrong magnetic order, or give one to a crystal that really has none."], "structure": {"cell": {"a": 8.111, "b": 8.336, "c": 5.983}, "sites": [["Co", "4e", 0, 0, 0.2458], ["Co", "4g", 0.1398, 0.3712, 0], ["H", "4g", 0.2263, 0.0833, 0], ["P", "4g", 0.2472, 0.7418, 0], ["O", "4g", 0.1088, 0.6139, 0], ["O", "4g", 0.1154, 0.1251, 0], ["O", "4g", 0.4119, 0.6479, 0], ["O", "8h", 0.2312, 0.849, 0.2091]], "relaxed_in": "r²SCAN+U (U = 2.3 eV on Co)", "starting_structure": "a calculated one from the Materials Project"}, "values": {"static_permittivity": 6.39, "electronic_permittivity": 2.9, "ionic_permittivity": 3.49, "refractive_index": 1.7, "principal_refractive_indices": [1.685, 1.711, 1.715], "birefringence": 0.03, "reflectance_below_the_gap": 0.068, "electronic_polarisability_Å3_per_formula_unit": 9.37, "static_permittivity_tensor": [[6.21, 0, 0], [0, 6.91, 0], [0, 0, 6.05]], "electronic_permittivity_tensor": [[2.84, 0, 0], [0, 2.94, 0], [0, 0, 2.93]], "born_charges_e": [{"site": "Co1", "mean": 2.17, "tensor": [[2.08, 0.16, 0], [-0.12, 2.12, 0], [0, 0, 2.31]]}, {"site": "Co2", "mean": 2.24, "tensor": [[2.15, 0.06, 0], [-0.14, 2.37, 0], [0, 0, 2.2]]}, {"site": "H", "mean": 0.38, "tensor": [[0.23, -0.03, 0], [0.01, 0.5, 0], [0, 0, 0.4]]}, {"site": "P", "mean": 3.68, "tensor": [[3.48, 0.01, 0], [-0.26, 3.91, 0], [0, 0, 3.66]]}, {"site": "O1", "mean": -1.77, "tensor": [[-2.19, -0.6, 0], [-0.4, -2.19, 0], [0, 0, -0.92]]}, {"site": "O2", "mean": -1.31, "tensor": [[-0.93, -0.22, 0], [-0.2, -1.6, 0], [0, 0, -1.41]]}, {"site": "O3", "mean": -1.81, "tensor": [[-2.07, 0.89, 0], [0.79, -1.73, 0], [0, 0, -1.63]]}, {"site": "O4", "mean": -1.79, "tensor": [[-1.38, 0.24, -0.18], [0.33, -1.69, -0.65], [-0.18, -0.65, -2.31]]}], "infrared_active_frequencies_cm-1": [76, 102, 122, 133, 151, 166, 174, 176, 225, 241, 247, 248, 276, 299, 302, 323, 369, 395, 399, 449, 455, 470, 499, 529, 554, 556, 560, 623, 636, 752, 870, 883, 945, 951, 966, 972, 997, 1013, 1029, 3763, 3764], "permittivity_that_each_adds": [0.01, 0.02, 0.08, 0.07, 0.1, 0.06, 0.09, 0.0, 0.16, 0.48, 0.23, 0.43, 0.04, 0.3, 0.03, 0.15, 0.1, 0.0, 0.14, 0.07, 0.02, 0.0, 0.02, 0.01, 0.01, 0.06, 0.09, 0.05, 0.06, 0.04, 0.07, 0.0, 0.0, 0.04, 0.13, 0.01, 0.18, 0.15, 0.0, 0.0, 0.0], "other_optical_frequencies_cm-1": [74, 97, 100, 107, 114, 125, 135, 139, 143, 162, 162, 168, 169, 174, 201, 206, 230, 230, 236, 245, 249, 258, 268, 277, 279, 300, 320, 328, 360, 365, 365, 371, 386, 423, 427, 442, 447, 462, 495, 521, 542, 549, 559, 559, 561, 572, 621, 633, 753, 755, 759, 862, 873, 956, 959, 997, 1008, 1012, 1013, 1037, 1055, 1116, 3765, 3766], "highest_polar_longitudinal_frequency_cm-1": 3766}, "ground_state": {"method": "r²SCAN+U", "program": "dft", "energy_above_hull_meV_per_atom": 0, "magnetic_order": "antiferromagnetic"}, "notes_on_the_results": {"notes": ["Of the 3.49 that the ions add to the mean permittivity, 0.48 comes from the vibration at 241 cm⁻¹ (kinetic energy 54% Co, 35% O and 10% P), 0.43 from that at 248 cm⁻¹ (58% O, 30% Co and 12% P) and 0.30 from that at 299 cm⁻¹ (58% O, 30% Co and 12% P). The lowest vibration that adds 0.1 or more is at 225 cm⁻¹ (58% O and 37% Co), and adds 0.16. The polar vibrations' mean frequency, weighted by what each adds and taken over inverse squares, is 274 cm⁻¹. That leaves out those under 133 cm⁻¹, which together add only 0.10.", "The lowest optical vibration's kinetic energy is 67% O, 21% Co and 12% P, and the highest one's 94% H.", "The structure's symmetry forbids piezoelectricity.", "For comparison, the crystal was relaxed again and calculated wholly in PBEsol, with a U of 3.32 eV on Co. Its volume there is 1.1% smaller. Its gap on the k-mesh is then 2.39 eV. That gives a mean electronic permittivity of 3.39 and a static one of 7.05, with the lowest vibration at 69 cm⁻¹. That relaxation, and any run in PBEsol with phonons or Berry phases, count in this record's times, but not in its values."]}, "run_times": {"this_property": ["r²SCAN+U finite-difference Γ-point phonons with their ground state (36 atoms, 24 k-points, spin-polarised): 31 min on 16 vCPUs (Intel Xeon).", "r²SCAN+U single point with Berry-phase polarisation, 34 runs (36 atoms, 36 k-points, spin-polarised): 16 to 57 s each on 16 vCPUs, summing to 23 min.", "HSE06 single point (36 atoms, 8 k-points, spin-polarised): 5.1 min on 16 vCPUs (AMD EPYC).", "HSE06 DFPT permittivity and Born charges with their ground state (36 atoms, 8 k-points, further k-points of its own for the field's response, spin-polarised): 15 min on 32 vCPUs (Intel Xeon).", "PBEsol+U single point, 2 runs (36 atoms, 24 k-points, spin-polarised): 47 to 63 s each on 4 vCPUs (Intel Xeon).", "PBEsol+U single point (36 atoms, 120 k-points, spin-polarised): 42 s on 16 vCPUs (AMD EPYC).", "PBEsol+U search for the lowest filling of the orbitals (36 atoms, 8 k-points, spin-polarised, light settings): 2.6 min on 4 vCPUs (Intel Xeon).", "PBEsol+U relaxation (36 atoms, 24 k-points, spin-polarised, 6 steps): 20 s on 16 vCPUs (AMD EPYC).", "PBEsol+U single point with band energies, 2 runs (36 atoms, 120 k-points, spin-polarised): 30 s (bands at 5 k-points) and 39 s (bands at 46 k-points) on 16 vCPUs (AMD EPYC).", "PBEsol+U DFPT Γ-point phonons, permittivity and Born charges with their ground state (36 atoms, 48 k-points, 192-point k-mesh for the field's response in a reduced basis, spin-polarised): 3.4 h on 16 vCPUs (Intel Xeon).", "Together these used 78 vCPU-hours."]}}